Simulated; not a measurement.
{"property": "migration barrier of a dopant or an impurity", "host": "Nb", "host_structure": "bcc", "guest": "Co", "defect": "Co on a site of Nb, paired with a vacancy of Nb", "definition": "The highest point of the lowest path that was found on which the guest can travel without end in at least one direction, counted from the defect's lowest form (a form is a relaxed local minimum). As for diffusion in equilibrium, the path needn't pass through that form, though a guest that starts there has to get out of it first. Only paths on which the vacancy stays within 4.7 Å of the guest's site count, so the path has any way that the vacancy needs round the guest as well as their exchange. It leaves out the energy to form the vacancy.", "method": "Plane-wave PAW DFT in our DFT code, on the host's r²SCAN lattice, with the supercell fixed and all atoms free. Forms were relaxed from many starts and joined by climbing-image elastic bands, in r²SCAN at 420 eV, in 128 sites with 2×2×2 k-points. In all it took 13 relaxations and 11 bands in r²SCAN. r²SCAN's barrier is from single points on the deciding structures, at 520 eV with 4×4×4 k-points. The moments were free, from one start in which none was reversed. There is no zero-point, thermal, spin–orbit or added dispersion term.", "known_errors": "r²SCAN missed 10 measured activation energies of solutes in Cu and Al by 0.23 eV on average (at worst 0.56 too low). No other host was checked. The search can miss a lower form or path. A second one, with other random starts and twice the effort, moved 3 of 97 barriers by over 0.1 eV. VASP, on the same structures, came within 0.02 eV of 18 r²SCAN barriers of closed-shell defects in hosts with a gap, on average, and 0.11 at worst.", "migration_barrier_eV": {"r2SCAN": 1.46}, "r2SCAN_barrier_is_for_travel": "in all three dimensions", "highest_hop_in_which_the_guest_moves": {"top_over_the_lowest_form_eV": {"r2SCAN": 1.46}, "top_over_its_own_lower_end_in_r2SCAN_as_relaxed_eV": 1.02}, "diffusion_by_thermal_vacancies": {"about": "The activation energy is the formation energy, less the binding (positive if they attract), plus the migration barrier, all in r²SCAN.", "r2SCAN_vacancy_formation_eV": 2.82, "r2SCAN_binding_of_the_lowest_pair_eV": 0.34, "r2SCAN_activation_energy_eV": 3.94}, "directions": {"about": "These are r²SCAN's as relaxed, and those by extent count from form A. Directions and planes are in the conventional cell, and stand for their equivalents, which together may span more dimensions than one path does. All but the lowest had a lighter search, and so are upper bounds.", "r2SCAN_barriers_by_extent_of_travel_eV": {"in all three dimensions": 1.45}}, "path": {"about": "Structures and energies here are r²SCAN's as relaxed, before the final single points, and energies count from form A. A letter stands for all of a form's copies by symmetry, and a hop may be taken either way. Up to five of the lowest forms are listed, with those on the path. Other atoms than those named may lie well off their sites.", "forms": {"A": {"r2SCAN_energy_eV": 0.0, "is": "Co on a site of Nb, with a site of Nb empty 3.3 Å from its own. Nearest to the guest are 8 Nb at 2.75 to 2.76 Å and 5 Nb at 3.25 to 3.27 Å."}, "B": {"r2SCAN_energy_eV": 0.41, "is": "Co on a site of Nb, with a site of Nb empty 4.7 Å from its own. Nearest to the guest are 8 Nb at 2.77 to 2.82 Å and 6 Nb at 3.27 to 3.33 Å."}, "C": {"r2SCAN_energy_eV": 0.43, "is": "Co on a site of Nb, with a site of Nb empty 2.9 Å from its own. Nearest to the guest are 7 Nb at 2.72 to 2.81 Å and 6 Nb at 3.22 to 3.26 Å."}}, "hops": [{"hop": 1, "between": ["C", "A"], "largest_moves": "Nb by 2.4 Å", "r2SCAN_energies_along_it_eV": [0.43, 0.51, 0.68, 0.53, 0.14, 0.02, 0.0]}, {"hop": 2, "between": ["C", "C"], "largest_moves": "Co by 3.1 Å", "r2SCAN_energies_along_it_eV": [0.43, 0.53, 0.86, 1.42, 1.45, 1.44, 1.06, 0.49, 0.43], "is_the_highest": true, "its_moments_or_occupations_change_on_the_way": true}], "a_sequence_of_hops_that_repeats": [1, 2, 1], "at_the_highest_saddle": "Nearest to the guest are 6 Nb at 2.72 Å and 3 Nb at 3.40 Å."}, "r2SCAN_as_relaxed_by_sites_in_the_supercell_eV": {"128": 1.45}, "structures": {"about": "The cells are the host's r²SCAN ones. The atoms are those within 4.5 Å of the guest, in Å from it, as r²SCAN relaxed them. The saddle needn't lie beside the lowest form.", "space_group": "Im-3m (229)", "conventional_cell_ang": [[3.303, 0.0, 0.0], [0.0, 3.303, 0.0], [0.0, 0.0, 3.303]], "supercell_ang": [[0.0, 13.213, 0.0], [13.213, 0.0, 0.0], [0.0, 0.0, -13.213]], "lowest_form": ["Co 0.00 0.00 0.00", "Nb 1.72 1.52 1.52", "Nb 1.72 1.52 -1.52", "Nb 1.73 -1.52 -1.52", "Nb 1.73 -1.52 1.52", "Nb -1.55 -1.62 -1.62", "Nb -1.55 1.62 1.62", "Nb -1.54 -1.62 1.62", "Nb -1.55 1.62 -1.62", "Nb -3.25 0.00 0.00", "Nb 0.05 3.26 0.00", "Nb 0.06 0.00 3.26", "Nb 0.06 -3.26 0.00", "Nb 0.06 0.00 -3.26"], "highest_saddle": ["Co 0.00 0.00 0.00", "Nb 0.80 -2.47 -0.80", "Nb 0.80 0.80 2.47", "Nb -2.47 0.80 -0.80", "Nb -0.74 2.52 0.74", "Nb 2.52 -0.74 0.74", "Nb -0.74 -0.74 -2.52", "Nb -2.34 0.79 2.34", "Nb 0.79 -2.34 2.34", "Nb -2.34 -2.34 -0.79", "Nb 2.39 -0.72 -2.39", "Nb 2.39 2.39 0.72", "Nb -0.72 2.39 -2.39", "Nb -2.34 -2.34 2.34", "Nb 2.42 2.42 -2.42", "Nb -0.78 -0.78 4.16", "Nb -0.78 -4.16 0.78", "Nb -4.16 -0.78 0.78", "Nb 4.22 0.84 -0.84", "Nb 0.84 0.84 -4.22", "Nb 0.84 4.22 -0.84"]}, "warnings_in_any_run_including_those_set_aside": {"cutoff_below_recommended": "The cutoff of 420 eV is below the recommended 500 eV.", "neb_electronic_states": "The barrier may be based on energies from two different electronic states."}, "run_times": ["a stretch of the search, which is many r²SCAN relaxations and elastic bands, in our DFT code, 4 runs (127 atoms): 6,834 to 10,542 s each on 32 vCPUs (AMD EPYC, Intel Xeon).", "r²SCAN single point, at the higher cutoff and on the finer mesh, in our DFT code, 4 runs (127 atoms): 597 to 829 s each on 32 vCPUs (AMD EPYC, Intel Xeon).", "r²SCAN relaxation and single point of a cell without the pair, in our DFT code, 2 runs (127 to 128 atoms): 572 to 763 s each on 16 vCPUs (AMD EPYC).", "r²SCAN relaxation and single point of a cell without the pair, in our DFT code, 2 runs (128 atoms): 667 to 862 s each on 32 vCPUs (AMD EPYC)."]}